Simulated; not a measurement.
{"formula": "C10H16ClNO4", "space_group": "P2_1/m", "property": "refractive index and optical absorption", "method": {"name": "r²SCAN+rVV10 by independent particles, moved to HSE06's gap, without excitons, local fields, phonons or spin–orbit coupling", "program": "dft", "known_error": "In our tests on three crystals of molecules or rare-gas atoms the refractive index was 6 to 9% too high, partly because their relaxed cells are denser than the measured ones."}, "notes": ["Local fields, which are strong in a molecule or a molecular ion, would lower the index most along its bonds, and can halve the birefringence, though they hardly changed a carbonate's.", "The onsets rest on HSE06's gap, which is too narrow in such crystals, and leave out excitons, which lower a real edge and so take back much of that error, or reverse it. In our two tests, that gap lay 0.3 and 0.4 eV above the measured edge of absorption.", "Coordinates of k are in the reciprocal axes of the conventional cell.", "The remaining notes are on the crystal's structure and ground state.", "In a crystal of molecules, the gap in r²SCAN+rVV10 was typically 35 to 45% narrower than by G₀W₀ in our tests."], "structure": {"cell": {"a": 4.697, "b": 7.767, "c": 15.53, "beta": 97.54}, "sites": [["C", "2e", 0.0254, 0.25, 0.4696], ["C", "2e", 0.1612, 0.25, 0.3858], ["C", "2e", 0.1273, 0.25, 0.6357], ["C", "2e", 0.2517, 0.25, 0.5493], ["C", "2e", 0.3637, 0.25, 0.7107], ["C", "2e", 0.833, 0.25, 0.8396], ["C", "4f", 0.2818, 0.594, 0.1912], ["C", "4f", 0.5172, 0.5956, 0.2556], ["H", "2e", 0.0095, 0.25, 0.9689], ["H", "2e", 1.0021, 0.25, 0.3279], ["H", "4f", -0.0094, 0.1366, 0.6389], ["H", "4f", 0.1143, 0.6373, 0.5283], ["H", "4f", 0.2011, 0.1408, 0.9071], ["H", "4f", 0.1907, 0.0264, 0.1655], ["H", "4f", 0.2974, 0.1366, 0.3825], ["H", "4f", 0.392, 0.1374, 0.5471], ["H", "4f", 0.3901, 0.5259, 0.7204], ["O", "2e", 0.3577, 0.25, 0.0815], ["O", "2e", 0.7885, 0.25, 0.1792], ["O", "4f", 0.2363, 0.5987, 0.9544], ["N", "2e", 0.0779, 0.25, 0.9086], ["Cl", "2e", 0.6666, 0.25, 0.0892]], "relaxed_in": "r²SCAN+rVV10", "starting_structure": "a measured one from the Crystallography Open Database"}, "values": {"refractive_index_at_long_wavelengths": 1.67, "electronic_permittivity": 2.78, "refractive_index_at_589_nm": 1.69, "refractive_index_at_589_nm_by_polarisation": {"at 39° from c": 1.57, "along b": 1.73, "at 46° from a": 1.77}, "birefringence_at_long_wavelengths": 0.174, "birefringence_at_589_nm": 0.196, "abbe_number": 36, "onset_of_direct_absorption_at_1_per_μm_eV": 5.29, "onset_above_band_gap_eV": 0.1, "onset_of_direct_absorption_at_10_per_μm_eV": 5.34, "direct_absorption_at_589_nm_per_μm": 0, "efficiency_of_an_ideal_solar_cell_0.5_μm_thick_by_direct_absorption_percent": 0.0}, "ground_state": {"method": "r²SCAN+rVV10", "program": "dft", "energy_above_hull_meV_per_atom": 406, "magnetic_order": "none"}, "notes_on_the_results": {"notes": ["Every transition is moved up by 0.78 eV, which makes the least direct gap 5.29 eV, as in HSE06. The band gap in HSE06 is 5.20 eV, and without phonons nothing is absorbed between the two.", "The transition across r²SCAN+rVV10's least direct gap, at the zone-boundary point k = (0.5, 0, −0.5), is allowed: its Kane energy 2|p|²/m is 1.93 eV, as a mean over polarisations. That is summed over the 2 transitions within about 0.03 eV of the lowest. Another strong transition lies only 0.06 eV higher, and isn't counted.", "Some polarisation reaches 1 per μm at 5.29 eV, and at 6.16 eV all of them do, a spread of 0.86 eV. The first polarisation lies at 36° from a and the last at 38° from a, 74° apart.", "Up to 12 eV, the mean ε₂, smoothed by 0.1 eV, has peaks of 4.1 at 5.9 eV, 3.3 at 6.3 eV and 2.3 at 9.8 eV.", "The remaining notes are on the crystal's structure and ground state.", "Its volume ends 6% smaller than in the measured structure from which it began. The calculation leaves out thermal and zero-point expansion."]}, "run_times": {"this_property": ["HSE06 single point with band energies (64 atoms, 18 k-points, bands at 7 k-points): 26 s on 32 vCPUs (AMD EPYC).", "r²SCAN+rVV10 single point with independent-particle optics (64 atoms, 36 k-points, 18-point k-mesh for the optics, 236 bands, k·p interpolation between the k-points): 29 s on 16 vCPUs (AMD EPYC).", "r²SCAN+rVV10 single point with independent-particle optics (64 atoms, 36 k-points, 1 k-point for the optics, 100 empty bands): 21 s on 16 vCPUs (AMD EPYC).", "Together these used 27 vCPU-minutes."]}}